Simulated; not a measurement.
{"formula": "LaCuP2", "space_group": "Fmm2", "property": "plasma frequency and Fermi velocity", "method": {"name": "r²SCAN", "program": "The DFT code and BoltzTraP2 26.3.1", "known_error": "In our tests on 28 metals, its plasma frequencies missed the measured ones by 13% in the median and were mostly too high, most of all in the magnets Fe and FeSn, at 1.7 and 2.6 times the measured."}, "notes": ["BoltzTraP2 interpolated the bands from 632 irreducible k-points. The sums over the Fermi surface are at 300 K, without spin–orbit coupling. The plasma frequency is Drude's, unscreened. All electrons are taken to have one mean free path λ, which isn't calculated. Correlations that make electrons heavier are left out."], "structure": {"cell": {"a": 5.477, "b": 20.358, "c": 5.498}, "sites": [["La", "8c", 0, 0.1184, 0], ["Cu", "8b", 0.25, 0.25, 0.249], ["P", "8c", 0, 0.1814, 0.4994], ["P", "8d", 0.2038, 0, 0.2798]], "relaxed_in": "r²SCAN", "starting_structure": "a calculated one from the Alexandria database"}, "values": {"plasma_frequency_eV": 3.2, "rms_fermi_velocity_1e5_m_per_s": 6.28, "resistivity_times_mean_free_path_1e-16_ohm_m2": 32.5, "lowest_plasma_frequency_eV": 0.97, "highest_plasma_frequency_eV": 4.96, "resistivity_times_mean_free_path_along_best_axis_1e-16_ohm_m2": 14.6, "resistivity_times_mean_free_path_along_worst_axis_1e-16_ohm_m2": 311}, "ground_state": {"method": "r²SCAN", "program": "dft", "energy_above_hull_meV_per_atom": 11, "magnetic_order": "none"}, "notes_on_the_results": {"notes": ["The plasma frequency is 4.96 eV along c, 2.28 along a and 0.97 along b, with a root mean square of 3.20. On their own k-mesh, these sums have 0.19 states per eV and atom at the Fermi level.", "The resistivity times λ is 14.6 × 10⁻¹⁶ Ω m² along c, 48.2 along a and 311 along b, with a harmonic mean of 32.5.", "The remaining notes are on the crystal's structure and ground state.", "The crystal lies 11 meV per atom above another structure of this formula, one built by analogy in space group Pnma."]}, "run_times": {"this_property": ["r²SCAN single point with band energies (8 atoms, 297 k-points, bands at 110 k-points): 31 s on 4 vCPUs (AMD EPYC).", "r²SCAN single point with band energies, 4 runs (8 atoms, 297 k-points): from 16 s (bands at 244 k-points) to 35 s (bands at 632 k-points) on 16 vCPUs (AMD EPYC), summing to 91 s.", "BoltzTraP2, band interpolation and Boltzmann transport, 3 runs (8 atoms, 3 bands): from 4 s (110 irreducible k-points) to 4 s (632 irreducible k-points) on 4 vCPUs (AMD EPYC), summing to 12 s.", "Together these used 27 vCPU-minutes."]}}